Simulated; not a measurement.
{"formula": "ScNbGaC", "space_group": "P-6m2", "property": "orbital make-up of the electronic states", "method": {"name": "r²SCAN, with Löwdin's projections of the states", "program": "our DFT code", "known_error": "In our tests on 61 crystals, our DFT code and VASP agreed within 0.05 eV on a centre and 1 point on a share nine times in ten, but another choice of orbitals often changes a share by 10 to 60% of itself, and typically moves a centre by 0.1 eV, or by 0.3 for an early metal's d and 0.7 for a metal's p."}, "notes": ["Our DFT code projects the states on free atoms' orbitals, made orthogonal by Löwdin's method, and our own script averages over energy, so counts and shares are approximate.", "A shell's centre is the mean energy of the middle 80% of its filled states, over all its element's atoms, and its marks are the means around their 10% and 90% points. Its count includes its share of the bonds, so a formally empty shell has one too.", "Energies are from the Fermi level, and states are counted down to −17 eV. A shell may have gaps between its marks, so its centre is a mean and needn't be a level. Weight in a distant band can pull a mark far out, and the centre too.", "Densities of states are of both spins, and are converged to about 5%, except beside narrow peaks and in dips. Those at the Fermi level are averaged over about 0.1 eV, so beside a steep edge they take in its tail.", "The rest of the states lies in shells that aren't named, such as most elements' outer s, or in no orbital, as between the atoms. Most metals' empty p shells aren't projected on, so their neighbours' counts and shares take in part of that weight.", "The d shell of Sc is wide enough to take in part of the neighbours' states, so its weight in the filled states and at the Fermi level can be too high."], "values": {"filled_shells": {"Sc 3d": {"electrons_per_atom": 1.8, "centre_eV": -2.07, "lower_mark_eV": null, "upper_mark_eV": -0.2}, "Nb 4d": {"electrons_per_atom": 4.0, "centre_eV": -2.74, "lower_mark_eV": null, "upper_mark_eV": -0.5}, "Ga 4s": {"electrons_per_atom": 1.2, "centre_eV": -5.69, "lower_mark_eV": -8.1, "upper_mark_eV": -2.6}, "Ga 4p": {"electrons_per_atom": 2.2, "centre_eV": -2.13, "lower_mark_eV": null, "upper_mark_eV": -0.3}, "C 2p": {"electrons_per_atom": 3.3, "centre_eV": -3.28, "lower_mark_eV": -4.6, "upper_mark_eV": -1.8}}, "states_at_the_fermi_level_per_eV_per_atom": 0.32, "mean_states_per_eV_per_atom_in_ranges_from_the_fermi_level": {"−1.5 to 0 eV": 0.62, "−0.3 to 0 eV": 0.71, "0 to 0.3 eV": 0.26, "0 to 1.5 eV": 0.39}, "shares_at_the_fermi_level_percent": {"Nb 4d": 42, "Sc 3d": 27, "Ga 4p": 18, "C 2p": 7, "Ga 4s": 2, "the rest": 4}, "states_at_the_fermi_level_per_eV_per_atom_of_its_element": {"Sc 3d": 0.34, "Nb 4d": 0.53, "Ga 4s": 0.029, "Ga 4p": 0.22, "C 2p": 0.082}}, "structure": {"cell": {"a": 3.187, "c": 14.039}, "sites": [["Sc", "2g", 0, 0, 0.3316], ["Nb", "2h", "1/3", "2/3", 0.1549], ["Ga", "1a", 0, 0, 0], ["Ga", "1d", "1/3", "2/3", 0.5], ["C", "2i", "2/3", "1/3", 0.2382]], "relaxed_in": "r²SCAN", "starting_structure": "a calculated one, made by putting other elements into a structure from the Materials Project or the Crystallography Open Database and relaxing it with the learned potential PET-OMat"}, "ground_state": {"method": "r²SCAN", "program": "our DFT code", "energy_above_hull_meV_per_atom": 41, "magnetic_order": "none"}, "notes_on_the_results": {"notes": ["Part of Sc 3d lies far down, among the s bands, which pull its lower mark down to −7.0 eV, so that isn't given as a value.", "Part of Nb 4d lies far down, among the s bands, which pull its lower mark down to −7.3 eV, so that isn't given as a value.", "Part of Ga 4p lies far down, among the s bands, which pull its lower mark down to −6.4 eV, so that isn't given as a value.", "Within 1.5 eV of the Fermi level the density of states, per eV and atom and averaged over about 0.1 eV, is highest (0.87) at −0.20 eV. It stays above half of that from −0.47 to −0.03 eV. Within 1.5 eV of the Fermi level it is lowest (0.19) at +0.70 eV."]}, "run_times": {"this_property": ["Our DFT code, r²SCAN single point with density of states (8 atoms, 507 k-points, 2,880-point k-mesh for the density of states): 70 s on 4 vCPUs (AMD EPYC)."]}}